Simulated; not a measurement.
{"formula": "ScFe5Ga7", "space_group": "Imm2", "property": "magnetic ground state among collinear orders", "method": {"name": "r²SCAN", "program": "dft", "known_error": "On metals of V to Ni other than oxides and halides in our tests, it told rightly whether a magnet has a net moment or is an antiferromagnet in 82 of 96, made strong magnets' net moments 14% too large on average, and gave moments to 13 of 22 that have no magnetic order. Its competing phases and elements may have used any of our builds. Put on one zero, their energies agreed within 0.13 meV per atom in nine of ten, but about one magnetic run in fifty ended in another state."}, "notes": ["The moments are spins alone, and a site's is that within a sphere whose radius is about 0.4 of its atom's shortest bond.", "A label such as Fe1 counts that element's sites, in the structure's order.", "Moments that are too large can reverse the polarisation's sign, as they do in iron.", "r²SCAN puts the magnetic metals Cr, Fe and Co too low in energy beside many of their compounds, so one that has been made can seem unstable, most of all where that element is among its competing phases.", "In our tests r²SCAN made most magnetic metals' net moments too large, a few by over half. A weak moment can be several times too large, and even a large one may not be real."], "caution": "Some of these results are doubtful; see the notes after them.", "values": {"magnetic_order": "ferromagnetic", "kind_of_order_is_decided_in_this_method": true, "net_moment_μB_per_formula_unit": 11.25, "magnetisation_T": 0.71, "site_moments_μB": {"Sc": -0.15, "Fe1": 2.69, "Fe2": 2.41, "Ga1": -0.03, "Ga2": -0.04, "Ga3": -0.05, "Ga4": -0.06, "Ga5": -0.05}, "spin_polarisation_at_fermi_level_percent": -20, "list_of_orders": [{"order": "parallel spins", "energy_meV_per_magnetic_atom": 0}, {"order": "spins opposed in none of the Fe2–Fe2 pairs at 2.49 Å, none of the Fe1–Fe2 pairs at 2.50 Å, 1/4 of the Fe2–Fe2 pairs at 4.29 Å and half of the Fe1–Fe2 pairs at 4.88 Å", "energy_meV_per_magnetic_atom": 19.3}, {"order": "spins opposed in none of the Fe2–Fe2 pairs at 2.49 Å, none of the Fe1–Fe2 pairs at 2.50 Å, half of the Fe2–Fe2 pairs at 4.29 Å and all of the Fe1–Fe2 pairs at 4.88 Å", "energy_meV_per_magnetic_atom": 33}, {"order": "spins opposed in all of the Fe2–Fe2 pairs at 2.49 Å, none of the Fe1–Fe2 pairs at 2.50 Å, half of the Fe2–Fe2 pairs at 4.29 Å and half of the Fe1–Fe2 pairs at 4.88 Å", "energy_meV_per_magnetic_atom": 109}]}, "structure": {"cell": {"a": 5.025, "b": 8.567, "c": 8.569}, "sites": [["Sc", "2a", 0, 0, 0], ["Fe", "2b", 0, 0.5, 0.2633], ["Fe", "8e", 0.2479, 0.2505, 0.7543], ["Ga", "2a", 0, 0, 0.3375], ["Ga", "2a", 0, 0, 0.6756], ["Ga", "2b", 0, 0.5, 0.7343], ["Ga", "4d", 0, 0.3012, 0.4978], ["Ga", "4d", 0, 0.3359, 0.0107]], "relaxed_in": "r²SCAN", "starting_structure": "a calculated one from the Alexandria database"}, "ground_state": {"method": "r²SCAN", "program": "dft", "energy_above_hull_meV_per_atom": 12}, "notes_on_the_results": {"notes": ["By their coarse meshes of k-points, the list's energies can be several meV off.", "The polarisation is averaged over about 0.1 eV, and is negative since it favours the minority spin.", "This is the lowest state found from 13 collinear starts. The list's distances and energies, per Fe, are from rougher runs with fewer k-points, on the structure relaxed from parallel spins. With the two compared states relaxed and with the full k-points, the best other state of short period (spins opposed in none of the Fe2–Fe2 pairs at 2.49 Å, none of Fe1–Fe2 at 2.50 Å, half of Fe2–Fe2 at 4.29 Å and all of Fe1–Fe2 at 4.88 Å) lies 31 meV per Fe higher. An order that turns over less often, as with two layers up and two down, or unevenly, as with one spin in four, lies closer to parallel spins, at +18.2 meV per Fe with the full k-points, but isn't counted as the best other state. The list leaves out further states, from +35 up."]}}